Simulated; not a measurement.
{"formula": "LaNiZn2", "space_group": "Cmcm", "property": "optical response and colour of a metal", "method": {"name": "r²SCAN", "program": "dft", "known_error": "In our tests on 21 metals, its reflectance near 633 nm missed the measured one by 4 percentage points in the median, but by 19 to 28 in copper, TiN and AuAl₂, and in an earlier test by 38 in VN."}, "notes": ["The spectrum is that of independent particles, without local fields or spin–orbit coupling. The free electrons' damping isn't calculated, but taken as 0.1 eV. The transitions between bands are smeared by 0.1 eV, and their lifetimes, which would smooth peaks and dips, are left out.", "A reflectance is a flat surface's at normal incidence, and the colour is that of its mirror reflection in daylight. They and ε are means over polarisations. The film is free-standing and has that mean ε, and the sunlight is AM1.5G. The sphere is far smaller than the wavelength, and a value for a range is a mean over photon energy. The dip is the lowest clear local minimum from 390 to 750 nm, and its place is only rough.", "r²SCAN misplaces the f levels of La, so the transitions from or to them are unreliable.", "The lowest plasmon is taken as the first energy at which ε₁ rises through zero with an ε₂ under 2, or under 5 if that zero is sharp. The strongest peak of energy loss can lie far higher. Over 8 eV ε₁ often grazes zero, so the plasmon can be many eV wide, and another zero could have counted. Its energy hasn't been tested against measurement."], "values": {"unscreened_plasma_energy_of_free_electrons_eV": 4.08, "least_unscreened_plasma_energy_over_polarisations_eV": 3.09, "polarisation_of_plasmon_and_onset": "along a", "lowest_plasmon_eV": 12.2, "interband_onset_eV": null, "reflectance_percent": {"450 nm": 57, "550 nm": 57, "633 nm": 53, "650 nm": 53}, "permittivity_at_633_nm": {"ε1": 3.3, "ε2": 23}, "dip_in_reflectance": {"wavelength_nm": 700, "reflectance_percent": 53}, "interband_ε2": {"0.5 eV": 41, "0.75 eV": 38, "1 eV": 30, "1.25 eV": 26, "1.5 eV": 23, "2 eV": 24, "3 eV": 13, "5 eV": 5.8}, "colour_CIELAB": {"L*": 80, "a*": -2, "b*": -1, "C*": 2}, "sunlight_absorbed_by_an_opaque_piece_percent": 41, "daylight_through_a_10_nm_film_percent": 19, "width_of_hyperbolic_range_eV": 0.0, "absorption_of_a_small_sphere_in_water_um2_per_um3": {"400 to 700 nm": 14, "700 to 1350 nm": 5.9}, "mean_interband_ε2_from_800_to_2500_nm": 32}, "structure": {"cell": {"a": 4.111, "b": 9.721, "c": 7.359}, "sites": [["La", "4c", 0, 0.0532, 0.25], ["Ni", "4c", 0, 0.7859, 0.25], ["Zn", "8f", 0, 0.3361, 0.0548]], "relaxed_in": "r²SCAN", "starting_structure": "a calculated one from the Open Quantum Materials Database"}, "ground_state": {"method": "r²SCAN", "program": "dft", "energy_above_hull_meV_per_atom": 0, "magnetic_order": "none"}, "notes_on_the_results": {"notes": ["The free electrons' plasma energy is 4.08 eV (4.9 along a, 3.1 along b and 4.1 along c). The plasmon is given for light polarised along a, where the crystal conducts best. That polarisation's ε₁ first rises through zero at 6.52 eV, but with an ε₂ of 3.4 that is too damped to count as a plasmon. With such a loss a zero counts only if its width is under a fifth of its energy, and this one's width is 2.00 eV. The lowest zero that is sharp, or has little loss, is the plasmon at 12.20 eV.", "For light polarised along a, the ε₂ of the transitions between bands is already over 1 at 0.3 eV, the lowest energy that is looked at, so no onset is given. A clear window, in which it stays under 1 just above the plasmon, is looked for only where the plasmon lies under 5 eV.", "At 633 nm, by axis, ε is −1.7 + 17i along a, 5.8 + 36i along b and 5.9 + 17i along c. Depending on the polarisation, it reflects 53% along a, 61% along b and 47% along c, a contrast of 14 points.", "The absorption of a small sphere of it in water has no strong, clear peak between 0.5 and 5 eV, but rises to 92 μm² per μm³ by 5 eV. The sphere's plasmon needs ε₁ near −3.5 and a small ε₂.", "From 0.44 eV to 2.57 eV, ε₁ is negative for one polarisation and positive for another, and that is the widest of several such stretches. But to count as hyperbolic it has to be larger in size than ε₂ in both, and no such range is 0.05 eV wide. Within that stretch it comes nearest at 1.68 eV, where ε is −7.8 + 18i along a, 8.5 + 30i along b and 5.3 + 12i along c."]}, "run_times": {"this_property": ["r²SCAN single point with independent-particle optics (8 atoms, 480 k-points, 78 empty bands): 55 min on 4 vCPUs (AMD EPYC)."]}}